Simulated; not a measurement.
{"formula": "NiFeTe", "space_group": "P-3m1", "property": "magnetic moments under pressure", "method": {"name": "r²SCAN+rVV10, from cells of slightly less and more volume with the shape and atoms relaxed, at 0 K", "program": "dft", "known_error": "In our tests of r²SCAN on three strongly magnetic metals, the net moment's fall with pressure was within 12% of the measured one in two of them, but three times too small in YFe₂, and in 29 crystals whose d ln m/d ln V was 1 or more, another meta-GGA found no magnetic order in half, and typically differed by a factor of two in the rest."}, "notes": ["Its molecules, chains or layers are only weakly bound to one another, so the modulus, and any slope per GPa, is rough.", "The values leave out spin–orbit coupling.", "The remaining notes are on the crystal's structure and ground state.", "r²SCAN+rVV10 can give a metal moments that are too large, or that the real one lacks, and can choose the wrong order."], "values": {"log_moment_slope_with_log_volume": 0.24, "hydrostatic_bulk_modulus_GPa": 42.8}, "structure": {"cell": {"a": 4.009, "c": 7.663}, "sites": [["Ni", "2c", 0, 0, 0.1608], ["Fe", "2d", "1/3", "2/3", 0.0571], ["Te", "2d", "1/3", "2/3", 0.7017]], "relaxed_in": "r²SCAN+rVV10", "starting_structure": "a calculated one from the Alexandria database"}, "ground_state": {"method": "r²SCAN+rVV10", "program": "dft", "energy_above_hull_meV_per_atom": 28, "magnetic_order": "ferromagnetic"}, "notes_on_the_results": {"notes": ["With 2% less and more volume (steps of 0.02 in ln V), and the shape and atoms relaxed, in the same magnetic order, the pressure changes by +0.97 and −0.74 GPa, which is a bulk modulus of 42.8 GPa. Each 1% of volume changes a by 0.14% and c by 0.73%.", "The integral of the spin density's size, which is 1.23 μB per atom, changes by −0.51% when squeezed and by +0.44% when stretched, so d ln m/d ln V is 0.24. The net moment changes by −0.012 and +0.008 μB per formula unit."]}, "run_times": {"this_property": ["r²SCAN+rVV10 relaxation in a fixed cell, 7 runs (6 atoms, 1,029 k-points, spin-polarised): from 12 s (2 steps) to 23 s (4 steps) on 16 vCPUs (Intel Xeon), summing to 2.1 min."]}}